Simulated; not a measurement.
{"formula": "Ti3Hg", "space_group": "Pm-3m", "property": "Bader charges", "method": {"name": "r²SCAN, with Bader's analysis of the density", "program": "our DFT code", "known_error": "In our tests on over 100 crystals, our DFT code's and VASP's mean charges of an element differed by 0.01 e in the median, and by about 0.3 e at most, in perchlorates, where our DFT code's match a calculation with all the electrons."}, "notes": ["A Bader charge is not an oxidation state: in a salt it's usually smaller, and in an alloy it also counts how the atoms share the space.", "Our own script averages the atoms' charges, and gives any maximum of the density on a bond between two like atoms of a non-metal or metalloid to those atoms.", "Electrons between the atoms, as in an electride, count as an atom's unless the density has a maximum there.", "The values leave out spin–orbit coupling.", "The remaining notes are on the crystal's structure and ground state.", "A real form can lie above another if it is made at high pressure or temperature. DFT can also misrank two forms, as r²SCAN puts rutile above anatase, and hcp Co above bcc.", "r²SCAN can give a metal moments that are too large, or that the real one lacks, and can choose the wrong order."], "caution": "The crystal's structure or ground state is in some doubt; see the notes after the results.", "structure": {"cell": {"a": 4.16}, "sites": [["Ti", "3c", 0, 0.5, 0.5], ["Hg", "1a", 0, 0, 0]], "relaxed_in": "r²SCAN", "starting_structure": "a calculated one from the Materials Project"}, "values": {"mean_charges_e": {"Ti": 0.73, "Hg": -2.19}, "mean_basin_volumes_Å3": {"Ti": 14.3, "Hg": 29.0}}, "ground_state": {"method": "r²SCAN", "program": "our DFT code", "energy_above_hull_meV_per_atom": 35, "magnetic_order": "ferromagnetic"}, "notes_on_the_results": {"notes": ["The remaining notes are on the crystal's structure and ground state.", "The crystal lies 35 meV per atom above another structure of this formula, a measured one (COD 1523041) in space group Pm-3n."]}, "run_times": {"this_property": ["Our DFT code, r²SCAN single point with Bader charges, 2 runs (4 atoms, 2,916 k-points, spin-polarised): 28 to 31 s each on 4 vCPUs (AMD EPYC)."]}}